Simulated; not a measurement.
{"formula": "Sr2CrRuO6", "space_group": "C2/m", "property": "relaxed structure and formation energy", "method": {"name": "r²SCAN+U (U = 1 eV on Cr)", "program": "dft", "known_error": "On oxides and halides with a U in our tests, it missed measured formation enthalpies by 0.03 eV per atom and volumes by 1% on average. Its competing phases and elements may have used any of our builds. Put on one zero, their energies agreed within 0.13 meV per atom in nine of ten, but about one magnetic run in fifty ended in another state."}, "notes": ["A learned potential took the relaxation's first steps, and DFT finished it. No distortion of lower symmetry was looked for, except any that an order of spins or orbitals brings, so the crystal may be unstable against one.", "The hull is built from a list of measured and predicted phases of these elements, in the same method. Most of those were relaxed by a learned potential and then loosely by DFT, which in a few left the potential's cell as it was.", "The energies of the metals with a U, and of O₂, F₂ and Cl₂, each have a shift that is fitted to measured formation enthalpies.", "A label such as O1 counts that element's sites, in the structure's order.", "The formation energy is relative to fcc Sr (ferromagnetic in r²SCAN, unlike the real metal; the moments lower that metal by about 8 meV per Sr atom), Cr's fitted energy, hcp Ru and O₂'s fitted energy.", "The calculation leaves out spin–orbit coupling, which is strong on Ru, and can change or remove the moments, and with them the order and any gap.", "r²SCAN+U can choose the wrong magnetic order, or give one to a crystal that really has none."], "caution": "Some of these results are doubtful; see the notes after them.", "structure": {"cell": {"a": 9.524, "b": 5.493, "c": 5.522, "beta": 125.43}, "sites": [["Sr", "4i", 0.2501, 0, 0.7492], ["Cr", "2a", 0, 0, 0], ["Ru", "2d", 0, 0.5, 0.5], ["O", "4i", 0.2508, 0, 0.2141], ["O", "8j", 0.0189, 0.2507, 0.2698]], "relaxed_in": "r²SCAN+U (U = 1 eV on Cr)", "before_relaxation": {"source": "a calculated one from the Alexandria database", "space_group": "P2_1/c", "cell": {"a": 5.603, "b": 5.57, "c": 9.67, "beta": 125.39}, "sites": [["Sr", "4e", 0.2521, 0.0128, 0.7499], ["Cr", "2a", 0, 0, 0], ["Ru", "2d", 0.5, 0, 0.5], ["O", "4e", 0.2034, 0.003, 0.2516], ["O", "4e", 0.2583, 0.73, 0.0249], ["O", "4e", 0.2952, 0.2328, 0.025]]}}, "values": {"formation_energy_eV_per_atom": -2.469, "energy_above_hull_meV_per_atom": 0, "band_gap_eV": 0.98, "gap_is_direct": false, "least_direct_gap_eV": 1.1, "density_g_per_cm3": 5.99, "volume_Å3_per_atom": 11.77, "magnetic_order": "ferrimagnetic", "kind_of_order_is_decided_in_this_method": true, "net_moment_μB_per_formula_unit": 0.0, "dimensions_of_bonding": 3, "is_polar": false, "nearest_neighbours_Å": {"Ru–O": 1.94, "Cr–O": 1.96, "Sr–O": 2.56}, "neighbours": {"Sr": "12 O at 2.56 to 2.96 Å [SrO₁₂ cuboctahedron]", "Cr": "6 O at 1.96 Å [CrO₆ octahedron]", "Ru": "6 O (2 at 1.94 and 4 at 1.95 Å) [RuO₆ octahedron]", "O1": "1 Ru at 1.94 Å, 1 Cr at 1.96 Å (Ru–O–Cr 168°) and 4 Sr (1 at 2.56, 2 at 2.75 and 1 at 2.96 Å)", "O2": "1 Ru at 1.95 Å, 1 Cr at 1.96 Å (Ru–O–Cr 171°) and 4 Sr (2 at 2.64 and 2 at 2.86 Å)"}, "shortest_distances_of_other_pairs_Å": {"Sr–Cr": 3.36, "Sr–Ru": 3.36, "Sr–Sr": 3.88, "Cr–Ru": 3.88}, "lowest_mixture_of_other_formulas": [{"formula": "Sr3CrRuO7", "space_group": "Cmcm", "share_of_atoms": 0.75, "formation_energy_eV_per_atom": -2.596, "structure_is_from": "our own calculations"}, {"formula": "RuO2", "space_group": "P4_2/mnm", "share_of_atoms": 0.113, "formation_energy_eV_per_atom": -1.292, "structure_is_from": "the Materials Project"}, {"formula": "SrCrO4", "space_group": "P2_1/c", "share_of_atoms": 0.075, "formation_energy_eV_per_atom": -2.479, "structure_is_from": "the Materials Project"}, {"formula": "Cr2O3", "space_group": "R-3c", "share_of_atoms": 0.062, "formation_energy_eV_per_atom": -2.375, "structure_is_from": "the Materials Project"}], "energy_above_that_mixture_meV_per_atom": -42}, "notes_on_the_results": {"notes": ["The crystal's relaxation began in space group P2_1/c with 20 atoms in the primitive cell, and ended within 0.03 Å of the higher symmetry of space group C2/m.", "Through its 12 O, Sr shares faces with 6 Sr, 4 Cr and 4 Ru, and corners with 12 Sr. Through its 6 O, Cr shares faces with 8 Sr, and corners with 6 Ru. Through its 6 O, Ru shares faces with 8 Sr, and corners with 6 Cr.", "Another structure of this formula, one from our own calculations in space group R-3, is level with the crystal, and has nearly the same volume.", "Occupations of the d shells' natural orbitals, out of 1 for each spin, with U = 1 eV on Cr: Cr, majority 0.95 × 3, 0.30 × 2 and minority 0.24 × 2, 0.14 × 2, 0.13.", "The band gap is indirect, from the zone-boundary point k = (0.5, 0.5, −0.5) to the zone-boundary point k = (1, 0, −0.5). Both edges of the gap belong to the spin of the positive moments. The least direct gap within one spin lies at the zone-boundary point k = (0.5, 0.5, −0.5). Here k is in the reciprocal axes of the conventional cell.", "The crystal has moments on Ru, which has no U, and in our tests on such compounds the gap in r²SCAN+U was typically a third of HSE06's."]}, "run_times": {"relaxation_and_ground_state": ["The learned potential PET-OMat, first guess at the structure, which DFT may not use (20 atoms): 15 s on 4 vCPUs (AMD EPYC).", "r²SCAN+U single point, 3 runs (20 atoms): from 11 s (72 k-points, light settings) to 23 s (36 k-points, spin-polarised) on 4 vCPUs, summing to 46 s.", "r²SCAN+U single point, 33 runs (spin-polarised): from 7 s (20 atoms, 72 k-points, light settings) to 59 s (40 atoms, 48 k-points, light settings) on 16 vCPUs, summing to 11 min.", "r²SCAN+U search for the lowest filling of the orbitals (20 atoms, 12 k-points, spin-polarised, light settings): 32 s on 4 vCPUs (Intel Xeon).", "r²SCAN+U relaxation, 8 runs: from 10 s (20 atoms, 36 k-points, spin-polarised, 5 steps) to 50 s (40 atoms, 18 k-points, spin-polarised, 7 steps) on 16 vCPUs (AMD EPYC), summing to 3.5 min.", "r²SCAN+U single point with band energies, 2 runs (10 atoms, 300 k-points, spin-polarised): 11 s (bands at 58 k-points) and 15 s (bands at 144 k-points) on 16 vCPUs (AMD EPYC).", "Together these used 4.1 vCPU-hours."]}}